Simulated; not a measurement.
{"formula": "Cu2TiTe3", "space_group": "C2/m", "property": "point defect", "of": {"defect": "Te vacancy", "site": ["Te", "4i", 0.4158, 0, 0.6369]}, "method": {"name": "HSE06 supercell at one k-point, with the atoms held where r²SCAN left them after a search in PBEsol, and corrected for its size", "program": "VASP 6.6.1, with our DFT code for the band gap and the permittivities, and pydefect 0.10.1 for the correction", "known_error": "Seven anion vacancies' levels were 0.5 eV from measured ones on average; those tests had no host whose gap r²SCAN closes."}, "notes": ["The remaining notes are on the crystal's structure and ground state.", "r²SCAN puts Cu's and Ag's filled d levels too high, so such a compound's gap is typically 0.6 to 1.1 eV too narrow, and can close."], "caution": "Some of these results are doubtful; see the notes after them.", "values": {"host_band_gap_eV": 0.4, "stable_charges": [1, 0], "further_charges_may_be_stable": true, "transition_levels": [{"charges": "+1/0", "above_valence_band_eV": null, "below_conduction_band_eV": null}]}, "structure": {"cell": {"a": 19.987, "b": 4.003, "c": 7.179, "beta": 97.69}, "sites": [["Cu", "4i", 0.0456, 0, 0.1521], ["Cu", "4i", 0.2852, 0, 0.575], ["Ti", "4i", 0.3537, 0, 0.9393], ["Te", "4i", 0.0859, 0, 0.8317], ["Te", "4i", 0.2481, 0, 0.2117], ["Te", "4i", 0.4158, 0, 0.6369]], "relaxed_in": "r²SCAN", "starting_structure": "a measured one from the Crystallography Open Database"}, "ground_state": {"method": "r²SCAN", "program": "our DFT code", "energy_above_hull_meV_per_atom": 0, "magnetic_order": "none"}, "notes_on_the_results": {"notes": ["Charges from +2 to −2 were calculated, in a supercell of 48 atoms whose images lie 10.8 Å apart. There, at one mean-value k-point, away from Γ, VASP relaxed 13 defect structures with PBEsol, and then, with r²SCAN, the best at each charge that the defect held. A relaxation stops, often at its first step in the second functional, once it is predicted to gain under 4 meV more in the first or 8 meV in the second, and that gain is counted. One that runs out of steps may have up to 50 meV left. The size correction (after Kumagai and Oba) uses a static permittivity of 14 to 35 by axis, from our DFT code's perturbation theory with r²SCAN. That functional gives this crystal next to no gap, so the permittivity is a rough one, from a coarse k-mesh that avoids the points of high symmetry. Of three sites it is on the one that is lowest at a charge of +2, by 0.33 and 0.67 eV in PBEsol. Its other charges were started only there, and on another site its levels may differ.", "VASP then ran HSE06 on five of the defect's structures and on the perfect cell, with the atoms held. Those are the states that were stable in r²SCAN or might become so, and the hybrid hasn't tested any other charge. The valence-band top is the perfect cell's highest level, moved by r²SCAN's step from its k-point to the true top, and the gap of 0.4 eV is HSE06's by our DFT code. Spin–orbit coupling is left out, and may narrow that gap by up to a few tenths of an eV.", "As the Fermi level rises through the gap, the defect's charge goes from +1 to 0. (+1/0) isn't settled: at a charge of 0, a further electron may well be held like the one before it, but this method can't show by how much. It isn't known whether the defect can turn negative.", "Counting from the valence-band top, the study from r²SCAN's energies, in the same gap, has (+1/0) not settled.", "At a charge of +1, with one unpaired electron and 83% of the atoms' spin on one Ti, its 3 nearest Cu (at first 2.57 Å away) move about 0.5 Å outwards, and its nearest Ti (at first 2.64 Å away) moves about 0.35 Å outwards.", "These further numbers aren't settled. By HSE06's own states, at +2, +1, 0 and −1, (+1/0) lies 0.57 eV inside the conduction band.", "In r²SCAN the crystal's bands meet or nearly do, so its step to the valence-band top is rough.", "The remaining notes are on the crystal's structure and ground state.", "Spin–orbit coupling takes the ground state's density of states at the Fermi level from 0.03 to 0.06 per eV per atom."]}, "run_times": {"this_property": ["Our DFT code, r²SCAN single point (12 atoms, 36 k-points): 7 s on 4 vCPUs (Intel Xeon 6975P-C).", "Our DFT code, HSE06 single point with band energies, 4 runs (12 atoms, 64 k-points): from 3.5 min (bands at 11 k-points) to 7.4 min (bands at 9 k-points) on 16 vCPUs, summing to 22 min.", "Our DFT code, HSE06 single point (12 atoms, 64 k-points): 2.6 min on 16 vCPUs (AMD EPYC).", "Our DFT code, r²SCAN single point with band energies (12 atoms, 80 k-points, bands at 4 k-points): 19 s on 4 vCPUs (AMD EPYC).", "Our DFT code, r²SCAN DFPT permittivity and Born charges with their ground state (12 atoms, 36 k-points): 3.2 min on 16 vCPUs (AMD EPYC).", "Our DFT code, r²SCAN DFPT Γ-point phonons with their ground state (12 atoms, 36 k-points): 15 min on 16 vCPUs (AMD EPYC).", "pydefect, finite-size charge corrections, 17 runs: 2 s each on 4 vCPUs, summing to 34 s.", "Its runs, timed or not, include those on the perfect crystal, and the semilocal search for the defect's structures."]}}